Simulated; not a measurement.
{"fragment": "OH", "formula": "HO", "covered_by": "O*, 9 in the cell, or 8.0 a nm²", "face": "Mo(110)", "about": "Part of a network of reactions for the thermal atomic layer deposition of Mo on itself. The slab was cut from the crystal at rev-vdW-DF2's lattice (a = 3.149 Å), and is 6.7 Å thick, with its lowest 50% of atoms held. In rev-vdW-DF2's tests of this slab with Cl, CO and an adatom, a finer k-mesh than the energies' moved an energy of adsorption by up to 0.03 eV (1.5%), a wider cell (where the site was the same) by 0.02 eV (0.8%), and more held layers by 0.02 eV (0.9%), where the percentages are of those energies' mean size. ", "method": "Plane-wave PAW DFT in our DFT code. rev-vdW-DF2 made the structures and vibrations, from starts that learned potentials proposed, and r²SCAN+rVV10, optB88-vdW and RPBE are single points on those structures. optB88-vdW is close kin to rev-vdW-DF2, so their agreement shows little. RPBE has no dispersion, so it binds large fragments too weakly, to the slab and to each other. A star marks what is adsorbed. Energies are electronic, with no zero-point energy unless they say so. PET-MAD ran with D3 dispersion. The slab is Mo64, with its lowest 32 atoms held, in a cell of 1.12 nm² by 22.5 Å, with a dipole correction. Its k-mesh is 2×2 shifted for structures and 3×3 for energies, which are extrapolated from a Gaussian smearing of 0.2 eV. Each energy had a search for lower electronic states. rev-vdW-DF2's also tested for a magnet, and the other methods have spin only where it found one. In a bond or a structure the slab's atoms are marked (s) and the layer's (l), and z is from the slab's highest atom under the layer alone. Atoms count as bonded within 1.22 times the sum of their covalent radii plus 0.1 Å, and hollows of different stacking aren't told apart. Wavenumbers are with the slab held still, so by the reduced mass the stretch of a bond to one of its atoms is too low, by up to about half where that atom is much the lighter. The layer is held still too, so the stretch of a heavy atom's bond to one of its light atoms can be several times too low. The layer's copies are spectators, and whatever the equation names is added to them. Every structure has that same count, which stay whole on the slab but are arranged anew, and its energy is taken against the layer alone, as its own search arranged it, which needn't be the lowest way. What is added can squeeze the spectators into the rest of a small cell, which can cost more than on a wide face at this coverage. Only a metal atom that is added, bare or in a complex, may bond to spectators, and not if one of its ligands is their like. Any other bond to one counts as another species, and so as another step. Whether such a layer would form, or last at a process's temperature, isn't tested here.", "the_layer_alone_in_rev-vdW-DF2": {"copies_by_their_bonds": {"O to 3 Mo": 9}}, "known_errors": ["Against 9 binding energies of H, O and small molecules on Ru, Rh and Ir, derived from measurements, the mean absolute error was 0.33 eV (29% of the mean size) in rev-vdW-DF2, 0.49 (43%) in r²SCAN+rVV10, 0.33 (29%) in optB88-vdW and 0.29 (25%) in RPBE. In rev-vdW-DF2, all of them were too strong. RPBE's error is mostly that of NH₃ and two alkanes, which it binds too weakly or not at all. In rev-vdW-DF2, 7 differences between them of over 0.2 eV (0.61 on average) were 25% off, and 100% had the right sign. So rev-vdW-DF2 missed our pass mark (0.2 eV and 25%, with differences under 50% off and 85% right in sign). Trends between faces are barely tested. No measured case had a halogen, a precursor or a large ligand, or was on Mo or a compound.", "That check is of clean faces. Among spectators only two values were checked, water's binding among O on Ru and CO's barrier to burning among O on Rh (with 0.44 of a layer, against the measured 0.5), and the mean absolute error was 0.18 eV (20% of the mean size) in rev-vdW-DF2, 0.33 (37%) in r²SCAN+rVV10, 0.18 (21%) in optB88-vdW and 0.27 (30%) in RPBE. These are too few for a pass.", "A lower arrangement may exist. A fragment that is no step's reactant has seldom had such a start.", "Of 161 random states and tops on covered faces, a search twice as long from another seed found one lower by over 0.1 eV for 29 (18%), by 1.12 eV at most, and only a higher one for 25. It found one for 1 of the 2 that had none.", "In 14 random cases with no spin in the narrower cells, VASP's r²SCAN+rVV10 gave the saddles' heights over their two ends within 0.008 eV of this program's on average (1.0% of their mean size), and 0.04 eV at worst."], "search": "The learned potential PET-MAD relaxed 56 starts, and then 32 changes to the lowest. Another learned potential relaxed the lowest again. DFT relaxed 5 of the proposed structures.", "reaction": "H2O(g) → OH* + 0.5 H2(g)", "its_energy_eV": {"covered": {"rev-vdW-DF2": -1.19, "r²SCAN+rVV10": -1.34, "optB88-vdW": -1.23, "RPBE": -0.59, "range": "0.75 eV, 69% of their mean size (0.15 eV without RPBE)", "signs": "agree"}, "clean": {"rev-vdW-DF2": -1.41, "r²SCAN+rVV10": -1.56, "optB88-vdW": -1.47, "RPBE": -0.88}}, "rise_from_the_clean_face_eV": {"rev-vdW-DF2": 0.22, "r²SCAN+rVV10": 0.22, "optB88-vdW": 0.24, "RPBE": 0.29, "range": "0.07 eV, 29% of their mean size (0.02 eV without RPBE)", "signs": "agree"}, "in_rev-vdW-DF2": {"bonded": "O to 3 Mo", "bonded_on_the_clean_face": "O to 3 Mo", "bonds_to_the_slab_Å": {"O1–Mo(s)": [2.12, 2.23, 2.24]}, "own_bonds_Å": {"O1–H2": 0.98}, "bader_charge_e": -0.58, "bader_charges_e": {"O1": -1.18, "H2": 0.59}, "work_function_eV": {"the_layer_alone": 5.43, "with_it": 5.1}, "wavenumbers_cm-1": "239 297 448 546 642 3608", "to_the_nearest_spectators_Å": ["O1–O(l) 2.68", "O1–O(l) 2.77", "O1–O(l) 3.37"], "structure_Å": "O1 0.00 0.00 1.24; H2 -0.07 0.05 2.21; Mo(s) -0.19 -1.74 -0.16; Mo(s) -1.30 0.93 -0.15; Mo(s) 1.43 0.93 -0.20; O(l) -2.67 -0.10 1.00; O(l) 2.76 -0.01 0.99; O(l) -0.75 -3.28 1.06"}, "run_times": ["a search for a fragment's layers with the learned potential PET-MAD (89 atoms): 1,288 s on 16 vCPUs (AMD EPYC).", "anneals by molecular dynamics, and relaxations with a learned potential, and not DFT (73 atoms): 126 s on one shared H100.", "relaxations with a learned potential, and not DFT, 2 runs (73 to 75 atoms): 1 s each on one shared H100.", "rev-vdW-DF2 relaxation of a slab in our DFT code, 10 runs (73 to 75 atoms): 36 to 94 s each on 16 vCPUs (AMD EPYC, Intel Xeon).", "rev-vdW-DF2 single point on a slab in our DFT code, with a search for lower electronic states, 3 runs (73 to 75 atoms): 18 to 232 s each on 16 vCPUs (AMD EPYC).", "a search for a fragment's poses with the learned potential PET-MAD (66 atoms): 62 s on 16 vCPUs (AMD EPYC).", "a search for a fragment's poses among spectators with the learned potential PET-MAD (75 atoms): 141 s on 16 vCPUs (AMD EPYC).", "r²SCAN+rVV10 single point on a slab in our DFT code, with a search for lower electronic states, 2 runs (73 to 75 atoms): 95 to 126 s each on 16 vCPUs (AMD EPYC).", "optB88-vdW single point on a slab in our DFT code, with a search for lower electronic states, 2 runs (73 to 75 atoms): 36 to 51 s each on 16 vCPUs (AMD EPYC).", "RPBE single point on a slab in our DFT code, with a search for lower electronic states, 2 runs (73 to 75 atoms): 27 to 32 s each on 16 vCPUs (AMD EPYC).", "rev-vdW-DF2 force constants of an adsorbate by finite differences in our DFT code (75 atoms): 125 s on 16 vCPUs (AMD EPYC)."]}